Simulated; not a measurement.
{"formula": "CsRbZrCl6", "space_group": "P-31c", "property": "relaxed structure and formation energy", "method": {"name": "r²SCAN+rVV10", "program": "dft"}, "notes": ["The hull is built from a list of measured and predicted phases of these elements, in the same method. Most of those were relaxed by a learned potential and then loosely by DFT, which in a few left the potential's cell as it was.", "In our tests the cohesive energies of 22 transition metals missed by 0.4 eV per atom on average, and a compound carries its elements' errors in proportion.", "Our list of phases has no other structure of this formula, so none was compared.", "The gap of a halide in r²SCAN+rVV10 is typically 25 to 35% too narrow, by our tests."], "values": {"formation_energy_eV_per_atom": -2.285, "energy_above_hull_meV_per_atom": 90, "cohesive_energy_eV_per_atom": 4.0, "band_gap_eV": 4.15, "gap_is_direct": true, "least_direct_gap_eV": 4.15, "density_g_per_cm3": 2.71, "volume_Å3_per_atom": 35.58, "magnetic_order": "none", "dimensions_of_bonding": 3, "is_polar": false, "nearest_neighbours_Å": {"Zr–Cl": 2.48, "Rb–Cl": 3.3, "Cs–Cl": 3.4}, "neighbours": {"Cs": "6 Cl at 3.40 Å [CsCl₆ octahedron, angles 78 to 102°]", "Rb": "6 Cl at 3.30 Å", "Zr": "6 Cl at 2.48 Å [ZrCl₆ octahedron]", "Cl": "1 Zr at 2.48 Å, 1 Rb at 3.30 Å and 1 Cs at 3.40 Å"}, "lowest_mixture_of_other_formulas": [{"formula": "Cs2ZrCl6", "space_group": "Fm-3m", "share_of_atoms": 0.5, "formation_energy_eV_per_atom": -2.402, "structure_is_from": "the Materials Project"}, {"formula": "Rb2ZrCl6", "space_group": "Fm-3m", "share_of_atoms": 0.5, "formation_energy_eV_per_atom": -2.348, "structure_is_from": "the Materials Project"}], "energy_above_that_mixture_meV_per_atom": 90}, "structure": {"cell": {"a": 7.959, "c": 11.674}, "sites": [["Cs", "2b", 0, 0, 0], ["Rb", "2c", "1/3", "2/3", 0.25], ["Zr", "2d", "2/3", "1/3", 0.25], ["Cl", "12i", 0.0748, 0.4159, 0.6282]], "relaxed_in": "r²SCAN+rVV10", "before_relaxation": {"source": "a calculated one from the Alexandria database", "space_group": "P-31c", "cell": {"a": 7.955, "c": 13.212}, "sites": [["Cs", "2b", 0, 0, 0], ["Rb", "2c", "1/3", "2/3", 0.25], ["Zr", "2d", "2/3", "1/3", 0.25], ["Cl", "12i", 0.0753, 0.4118, 0.6408]]}}, "notes_on_the_results": {"notes": ["DFT reaches this structure both by itself and after a learned potential has taken the relaxation's first steps. No distortion of lower symmetry was looked for, except any that an order of spins or orbitals brings, so the crystal may be unstable against one.", "The formation energy is relative to bcc Cs, bcc Rb, ω-Zr (lower in r²SCAN+rVV10 than its usual form) and Cl₂ molecules.", "No moments survive from a start with parallel spins.", "The band gap is direct, at Γ."], "on_the_method": {"known_error": "On compounds with a large volume per atom in our tests, it missed measured formation enthalpies by 0.06 eV per atom and volumes by 1.7% on average. Its competing phases and elements may have used any of our builds. Put on one zero, their energies agreed within 0.13 meV per atom in nine of ten, but about one magnetic run in fifty ended in another state."}}, "run_times": {"relaxation_and_ground_state": ["The learned potential PET-MAD, first guess at the structure, which DFT may not use (18 atoms): 10 s on 4 vCPUs (AMD EPYC).", "r²SCAN+rVV10 single point, 2 runs (18 atoms, 18 k-points, spin-polarised): 18 to 37 s each on 4 vCPUs (Intel Xeon).", "r²SCAN+rVV10 relaxation, 4 runs (18 atoms): from 4 s (12 k-points, 2 steps) to 10 s (81 k-points, 2 steps) on 16 vCPUs, summing to 27 s.", "r²SCAN+rVV10 single point with band energies, 2 runs (18 atoms, 18 k-points): 13 s (bands at 32 k-points) and 13 s (bands at 22 k-points) on 16 vCPUs (Intel Xeon).", "Together these used 18 vCPU-minutes."]}}